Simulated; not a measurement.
{"formula": "UTiCl6", "space_group": "C2/m", "property": "orbital make-up of the electronic states", "method": {"name": "r²SCAN+U+rVV10 (U = 1.4 eV on Ti), with Löwdin's projections of the states", "program": "our DFT code", "known_error": "In our tests on eleven compounds of Cr to Ni, VASP's U, which acts on other orbitals than our DFT code's, gave the d states 1 to 9 points more of the valence edge, in one made the lowest empty state another band's, and moved the d states' centre up by up to 0.4 eV and the anion's p down by up to 0.6 in the five where those were compared, while another choice of orbitals often changes a share by 10 to 60% of itself."}, "notes": ["Our DFT code projects the states on free atoms' orbitals, made orthogonal by Löwdin's method, and our own script averages over energy, so counts and shares are approximate.", "A shell's centre is the mean energy of the middle 80% of its filled states, over all its element's atoms, and its marks are the means around their 10% and 90% points. Its count includes its share of the bonds, so a formally empty shell has one too.", "The U lowers the filled states of the shell that it acts on and raises the empty ones, so these figures depend on its size.", "In reality the 5f states of U are much changed by spin–orbit coupling and by correlation, which are left out, so their figures are only a rough guide.", "The shares of the highest filled and the lowest empty state are means over any states that are degenerate with them. Those within 0.3 eV can differ, since a flatter band nearby can outweigh that state.", "The rest of the states lies in shells that aren't named, such as most elements' outer s, or in no orbital, as between the atoms. Most metals' empty p shells aren't projected on, so their neighbours' counts and shares take in part of that weight.", "The d shell of U is wide enough to take in part of the neighbours' states, so its weight in the filled states can be too high.", "The remaining notes are on the crystal's structure and ground state.", "A partly filled 5f shell has several states in r²SCAN, and a calculation can end in one that is up to 0.1 eV per atom above the lowest, with another gap and another ranking of the magnetic orders. In our tests against measurement, r²SCAN bound uranium's fluorides and chlorides too strongly, by 0.06 to 0.24 eV per atom, and most at its highest valences.", "The ground state's moments on uranium are the spins alone, without the orbital moments that spin–orbit coupling brings. The real moments on uranium, and their order, may be quite different, or they may vanish.", "r²SCAN puts the filled 5f levels of uranium too high and the empty ones too low, so the real gap may be much wider than r²SCAN's, as it was by 1.5 to 2 eV in our tests of three dioxides.", "r²SCAN+U+rVV10 can choose the wrong magnetic order, or give one to a crystal that really has none."], "caution": "The crystal's structure or ground state is in some doubt; see the notes after the results.", "structure": {"cell": {"a": 6.427, "b": 10.948, "c": 6.347, "beta": 108.01}, "sites": [["U", "2a", 0, 0, 0], ["Ti", "2d", 0, 0.5, 0.5], ["Cl", "4i", 0.2527, 0, 0.7372], ["Cl", "8j", 0.2303, 0.3383, 0.741]], "relaxed_in": "r²SCAN+U+rVV10 (U = 1.4 eV on Ti)", "starting_structure": "a calculated one from the Alexandria database"}, "values": {"filled_shells": {"U 6d": {"electrons_per_atom": 2.0, "centre_eV": null, "lower_mark_eV": null, "upper_mark_eV": -3.5}, "U 5f": {"electrons_per_atom": 2.9, "centre_eV": -0.96, "lower_mark_eV": -3.8, "upper_mark_eV": -0.3}, "Ti 3d": {"electrons_per_atom": 2.5, "centre_eV": -1.98, "lower_mark_eV": -6.3, "upper_mark_eV": -0.2}, "Cl 3p": {"electrons_per_atom": 5.4, "centre_eV": -3.95, "lower_mark_eV": -5.2, "upper_mark_eV": -2.8}}, "shares_within_0.3_eV_of_the_valence_band_top_percent": {"Ti 3d": 58, "U 5f": 30, "Cl 3p": 7, "U 6d": 3, "the rest": 2}, "shares_within_0.3_eV_of_the_conduction_band_bottom_percent": {"U 5f": 69, "Ti 3d": 17, "Cl 3p": 12, "U 6d": 1, "the rest": 1}, "shares_of_the_highest_filled_state_percent": {"Ti 3d": 81, "Cl 3p": 9, "U 6d": 6, "U 5f": 1, "the rest": 3}, "shares_of_the_lowest_empty_state_percent": {"U 5f": 88, "Cl 3p": 11, "the rest": 1}}, "ground_state": {"method": "r²SCAN+U+rVV10", "program": "our DFT code", "energy_above_hull_meV_per_atom": 77, "magnetic_order": "antiferromagnetic"}, "notes_on_the_results": {"notes": ["Part of U 6d lies far down, among the s bands, which pull its lower mark down to −16.2 eV, and can pull its centre too, which comes out at −6.78 eV, so neither is given as a value.", "Energies are from the valence-band top, and states are counted down to −12 eV, or −17 for U 6d, Ti 3d and Cl 3p. A shell may have gaps between its marks, so its centre is a mean and needn't be a level. Weight in a distant band can pull a mark far out, and the centre too.", "The remaining notes are on the crystal's structure and ground state.", "The electrons with a U may settle in several states, and this is the lowest that a search found in this cell.", "The ground state's band edges weren't searched for again with spin–orbit coupling, so its gap with that may be too wide."]}, "run_times": {"this_property": ["Our DFT code, r²SCAN+U+rVV10 single point with density of states (32 atoms, 45 k-points, 240-point k-mesh for the density of states, spin-polarised): 45 min on 16 vCPUs (Intel Xeon)."]}}